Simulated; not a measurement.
{"formula": "NaAl11O17", "space_group": "P6_3/mmc", "property": "the elastic constants, and the bulk, shear and Young's moduli", "method": {"name": "small strains, starting from the crystal as relaxed in PBE", "program": "our DFT code", "run_in": "PBE", "as_run": ["Our DFT code strained the relaxed crystal, in PBE."], "in_general": "The cell is strained slightly along each independent direction, its atoms are relaxed, and the elastic constants are read from the stresses, in the ground state's own method and magnetic order. The moduli are Hill's means for a dense polycrystal at 0 K. They say how a perfect crystal gives at first, and nothing of when it yields or breaks. Our DFT code, VASP or ABINIT gives the forces and stresses, and our own scripts fit the constants to them. Outside our DFT code they also relax the atoms, and they correct VASP's stress for its cutoff.", "caveats": ["Real β-alumina has extra Na and O, disordered in its conducting planes. This is the ideal NaAl₁₁O₁₇."]}, "notes": ["Our DFT code strained the relaxed crystal, in PBE."], "caution": "Some of these results are doubtful; see the notes after them.", "structure": {"cell": {"a": 5.652, "c": 22.79}, "sites": [["Na", "2c", "1/3", "2/3", 0.25], ["Al", "2a", 0, 0, 0], ["Al", "4f", "1/3", "2/3", 0.5247], ["Al", "4f", "1/3", "2/3", 0.6755], ["Al", "12k", 0.1675, 0.335, 0.1069], ["O", "2d", "1/3", "2/3", 0.75], ["O", "4e", 0, 0, 0.1414], ["O", "4f", "1/3", "2/3", 0.0556], ["O", "12k", 0.1573, 0.3146, 0.5498], ["O", "12k", 0.4966, 0.9932, 0.1463]], "relaxed_in": "PBE", "starting_structure": "a calculated one from the Materials Project"}, "values": {"bulk_modulus_in_GPa": null, "shear_modulus_in_GPa": null, "Young's_modulus_in_GPa": null}, "notes_on_the_results": {"notes": ["Stiffness: a strain of about 1% moves atoms by up to 0.46 Å, too far for the stresses to be taken as linear in it, so there are no reliable elastic constants. The crystal is very soft along that motion, or unstable. Atoms of the site Na move furthest, one of them roughly along [1−10], under the strain ε₁ = +0.3%, ε₂ = +0.7%, ε₄ = +0.8%, ε₅ = −1.3%, ε₆ = +0.9% (x along a and y in the plane of a and b).", "A linear fit to the stresses all the same gives, in GPa, C₁₁ = 307, C₁₂ = 122, C₁₃ = 63.0, C₃₃ = 250, C₄₄ = 39.8 (atoms relaxed under strains of about 1%, x along a and y in the plane of a and b). Hill's mean of those gives a bulk modulus of 149 GPa and a shear modulus of 68.6 GPa. These numbers may be far off, and don't count as results."]}, "run_times": {"this_calculation": ["Our DFT code, PBE relaxation in a fixed cell for the elastic constants, 4 runs (58 atoms, 50 k-points): from 25 s (4 steps) to 46 s (9 steps) on 16 vCPUs, summing to 2.1 min."]}}